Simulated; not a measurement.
{"formula": "PbYSbI2", "space_group": "P3m1", "property": "effective masses", "method": {"name": "r²SCAN+rVV10 without spin–orbit coupling or phonons, as the bare bands' conductivity masses, averaged over each edge's carriers at 300 K", "program": "The DFT code and BoltzTraP2 26.3.1", "known_error": "Without spin–orbit coupling, masses in compounds of Tl, Pb, Bi, Po or At can be far off, and in our tests on two lead chalcogenides were about four times the measured ones or more."}, "notes": ["A carrier's mass is the harmonic mean over directions.", "The distance to the next band is the least at one k-point, among the states within 0.1 eV of the edge.", "Spin–orbit coupling on its heavy atoms can change the masses markedly.", "Values are capped at 50 mₑ. A heavier mass is only rough, and the interpolation's noise can make it far too light.", "The remaining notes are on the crystal's structure and ground state.", "Without spin–orbit coupling, the gap in r²SCAN+rVV10 of a compound of Pb, Bi or Po can be far wider than the real one, as it is in PbTe and Bi₂Te₃.", "With spin–orbit coupling a gap in r²SCAN+rVV10 is usually too narrow, so it needn't be nearer the real one than the gap without."], "caution": "Some of these results are doubtful; see the notes after them.", "structure": {"cell": {"a": 4.42, "c": 10.829}, "sites": [["Pb", "1a", 0, 0, 0], ["Y", "1b", "1/3", "2/3", 0.3311], ["Sb", "1c", "2/3", "1/3", 0.1788], ["I", "1a", 0, 0, 0.5054], ["I", "1b", "1/3", "2/3", 0.8127]], "relaxed_in": "r²SCAN+rVV10", "starting_structure": "a calculated one from the Open Quantum Materials Database"}, "values": {"electron_mass_mₑ": 0.74, "electron_masses_by_direction_mₑ": {"in the ab plane": 0.5, "along c": "over 50"}, "electron_density_of_states_mass_mₑ": 3.7, "effective_density_of_conduction_states_at_300_K_per_cm3": 1.8e+20, "conduction_bottom_at": "M", "distance_to_the_next_conduction_band_eV": 1.19, "hole_mass_mₑ": 0.51, "hole_masses_by_direction_mₑ": {"in the ab plane": 0.57, "along c": 0.41}, "hole_density_of_states_mass_mₑ": 0.48, "effective_density_of_valence_states_at_300_K_per_cm3": 8.2e+18, "valence_top_at": "A", "distance_to_the_next_valence_band_eV": 0.22}, "ground_state": {"method": "r²SCAN+rVV10", "program": "dft", "energy_above_hull_meV_per_atom": 72, "magnetic_order": "none"}, "notes_on_the_results": {"notes": ["Electrons, whose edge lies at M: 0.50 mₑ in the ab plane and 410 along c, with a harmonic mean of 0.74. Their density-of-states mass, with all bands and valleys, is 3.70 mₑ. At the edge's own wavevector, the next band lies 1.52 eV higher. Among the states within 0.1 eV of the edge, that vertical distance falls to about 1.19 eV.", "With spin–orbit coupling the conduction bottom is at L, so the electrons' masses may differ from these."]}, "run_times": {"this_property": ["r²SCAN+rVV10 single point with band energies (5 atoms, 75 k-points, bands at 50 k-points): 17 s on 4 vCPUs (Intel Xeon).", "r²SCAN+rVV10 single point with band energies, 4 runs (5 atoms, 75 k-points): from 9 s (bands at 255 k-points) to 16 s (bands at 320 k-points) on 16 vCPUs (Intel Xeon), summing to 48 s.", "BoltzTraP2, band interpolation and Boltzmann transport (5 atoms, 4 bands, 468 irreducible k-points): 8 s on 4 vCPUs (AMD EPYC).", "Together these used 14 vCPU-minutes."]}}